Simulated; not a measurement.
{"subject": "Diffusion of one Ti adatom on Rh(111) under 3% of biaxial tension", "series": ["Adatoms on Rh(111) under 3% of biaxial tension, in which the adatom changes", "Ti adatoms on Rh(111), under strain, in which the biaxial strain changes"], "substrate": "The cell has Rh₆₄ and one adatom, in 11.01 × 11.01 Å at 60°, and is 22.1 Å high. It was cut from the fcc crystal (a = 3.780 Å in PBEsol), with close-packed rows along x, and its lowest 32 atoms are held. The clean slab was relaxed in each semilocal method, also from one random shake, which found nothing lower by over 0.02 eV. No other reconstruction was tried, whatever the real face does.", "method": {"PBEsol": "Plane-wave PAW in the DFT code, with a cutoff of 420 eV (the middle of a smooth one), 3 × 3 k-points centred on Γ, Gaussian smearing of 0.15 eV extrapolated to zero, and a dipole correction. Sites and saddles were run without spin, unless a test of each found a lower magnetic state. Each site and saddle is converged to 0.03 eV/Å on DFT's own forces, and each saddle's DFT curvature along its path is negative or nearly zero, unless a doubt says otherwise. Forces had an SCF tolerance of 1e-6 eV an atom, which is looser than the default. Each energy had the default, and the program's search for lower electronic states. In a magnetic slab that search keeps the order of the slab's moments.", "r²SCAN+rVV10": "Converged in the same way at its own lattice constant (+0.2%), with a cutoff of 450 eV. Its points began at PBEsol's, and it had no search of its own for other sites or paths.", "RPBE": "Converged in the same way at its own lattice constant (+1.9%), with a cutoff of 420 eV. Its points began at PBEsol's, and it had no search of its own for other sites or paths.", "search": "The learned potential PET-MAD-S v1.6.0, corrected to this case's 11 PBEsol points, proposed the structures. From 6 unlike places it found 2 sites and traced 2 paths between sites, and 4 exchanges with one surface atom, of which DFT followed the lowest if it came within about 0.6 eV of the hops. Every energy here is DFT's, but which sites a saddle joins, and the stability of each point in other directions, rest on that corrected potential. An exchange that DFT didn't follow can still end far below the adatom's lowest site.", "left_out": "The energies have no zero-point or thermal part, and no spin–orbit coupling. The cell is neutral, and the surface has no defects but those named."}, "known_errors": ["No measurement on a strained, capped, alloyed or partly covered metal was compared. Against 87 measured barriers on flat faces, mostly of metals, r²SCAN+rVV10's median error is 26% (0.08 eV), more often too high than too low, which misses our mark of 20%. Between cases that share an adatom or a substrate and differ by over 0.1 eV, it has the right order in 169 of 186 pairs, with a mean error of 47% of the mean difference. The measurements have errors too, and those of different laboratories sometimes differ severalfold. On the 67 that all three have, the median errors are 25% in r²SCAN+rVV10, 26% in PBEsol and 19% in RPBE.", "Against 26 measured adsorption energies of metal atoms, nearly all on metals, r²SCAN+rVV10's median error is 26% (0.53 eV; always guessing the measured median gives 15%), and it binds too strongly in 21. That misses our mark of 10%.", "A harder search from other starts, begun on another potential, was made for 24 random cases of this sort. It changed none of 31 barriers by over 0.03 eV, and 2 more had a value in only one of the searches. Rearranged structures are only met by chance, and it met one over 0.1 eV below the usual search's lowest in 1 of those cases. In one its lowest site was 1.6 eV (20%) higher.", "In 15 random cases on flat metals, two more layers with a finer k-mesh and more vacuum changed barriers by a mean of 0.01 eV (2% of their mean size) and at most 0.03 eV, and adsorption energies by a mean of 0.04 eV (1% or less of their mean size) and at most 0.14 eV. In 1 case the larger cell gave no barrier. In one more the two cells' lowest sites were unlike structures, 2.8 eV apart.", "In 11 random cases on flat metals, a wider cell changed barriers by a mean of 0.01 eV (3% of their mean size) and at most 0.07 eV, and adsorption energies by a mean of 0.04 eV (1% of their mean size) and at most 0.11 eV. In one more the two cells' lowest sites were unlike structures, 1.1 eV apart."], "meanings": "An adsorption energy is from the clean slab and the free atom, and is negative where the atom binds. A barrier for hopping is the highest saddle on the lowest route that was found from the adatom's lowest site to a copy of it, less that site's energy. A structure counts as rearranged, and not as a site, if an atom of the slab has left its place, or if the adatom lies over 2 Å below where it would touch the slab from above (by covalent radii).", "doubts": ["Some of these results are doubtful; see the notes after them."], "energies_eV": {"barrier for hopping, in the easiest direction": {"PBEsol": 0.312, "r²SCAN+rVV10": 0.314, "RPBE": 0.281}, "adsorption energy": {"PBEsol": -7.293, "r²SCAN+rVV10": -6.344, "RPBE": -6.089}}, "agreement_between_methods": ["The barrier for hopping spans 0.033 eV among these 3 methods, or 11% of their mean size.", "The adsorption energy spans 1.204 eV among these 3 methods, or 18% of their mean size.", "They agree on the sign of each energy that more than one of them gives."], "rates_per_second": {"about": "At 25, 100, 250 and 400 °C, for crossing one copy of that saddle from the site that its barrier counts from, by transition-state theory with no tunnelling or recrossing. Every method takes PBEsol's prefactors, which treat the adatom alone, on a held slab, as a quantum harmonic oscillator. The prefactors haven't been checked against measurements, and an error of 0.1 eV in a barrier changes a rate 49-fold at 25 °C and 5.6-fold at 400 °C.", "hopping, in the easiest direction": {"prefactor": "2.9e12, 2.9e12, 2.9e12, 2.9e12 (from vibrations of 3.9, 3.9 and 8.9 THz at the site, and 5.3 and 8.7 THz across the saddle)", "PBEsol": "1.6e7, 1.8e8, 2.9e9, 1.4e10", "r²SCAN+rVV10": "1.4e7, 1.7e8, 2.8e9, 1.3e10", "RPBE": "5.2e7, 4.7e8, 5.7e9, 2.3e10", "fastest_over_slowest": "3.6, 2.8, 2.1, 1.8"}}, "routes_in_PBEsol": {"barrier for hopping, in the easiest direction": "Routes of this height span the whole plane. On the corrected potential one of them has 2 moves, of 1.6 and 1.6 Å, and advances by (-2.8, 0.0) Å."}, "sites_and_saddles_in_PBEsol": {"lowest site": {"place": "an hcp hollow (above an atom of the second layer)", "nearest_neighbours_A": "1 Rh at 2.28, 2 Rh at 2.29", "height_over_the_clean_slab's_outermost_atom_A": 1.57, "most_displaced_atom_of_the_slab": "Rh, by 0.13 Å", "adatom's_Bader_charge_e": 1.14, "adatom's_Hirshfeld_moment_muB": 0.0, "change_in_the_work_function_eV": -0.78, "atoms_around_the_adatom_A": "Ti 0.00 0.00 0.00; Rh 0.00 -1.71 -1.51; Rh 1.48 0.86 -1.51; Rh -1.48 0.86 -1.52; Rh 2.77 -1.60 -1.55; Rh -2.77 -1.60 -1.55; Rh 0.00 3.20 -1.55; Rh 0.00 0.00 -3.66"}, "saddle of the hop": {"energy_over_the_lowest_site_eV": 0.312, "place": "0.3 Å from a bridge", "nearest_neighbours_A": "2 Rh at 2.19, 1 Rh at 2.61", "height_over_the_clean_slab's_outermost_atom_A": 1.57, "most_displaced_atom_of_the_slab": "Rh, by 0.18 Å", "adatom's_Bader_charge_e": 1.13, "adatom's_Hirshfeld_moment_muB": 0.0, "change_in_the_work_function_eV": -0.77, "adatom's_rough_share_of_the_motion_along_the_path": 0.93, "atoms_around_the_adatom_A": "Ti 0.00 0.00 0.00; Rh 0.57 1.47 -1.53; Rh -0.99 -1.22 -1.53; Rh 1.86 -1.07 -1.48; Rh -2.28 1.32 -1.52; Rh -0.89 0.52 -3.65; Rh 3.26 1.33 -1.55; Rh 0.47 -3.49 -1.55; Rh 0.48 -1.85 -3.67; Rh 1.84 0.51 -3.67; Rh -0.91 3.73 -1.56; Rh -3.68 -1.08 -1.56"}, "other site 1": {"energy_over_the_lowest_site_eV": 0.267, "place": "an fcc hollow (above no atom of the second layer)", "nearest_neighbours_A": "2 Rh at 2.27, 1 Rh at 2.28", "height_over_the_clean_slab's_outermost_atom_A": 1.59, "most_displaced_atom_of_the_slab": "Rh, by 0.14 Å", "adatom's_Bader_charge_e": 1.14, "adatom's_Hirshfeld_moment_muB": 0.0, "change_in_the_work_function_eV": -0.76, "atoms_around_the_adatom_A": "Ti 0.00 0.00 0.00; Rh 0.00 1.70 -1.51; Rh -1.47 -0.85 -1.51; Rh 1.48 -0.85 -1.51; Rh -2.77 1.60 -1.56; Rh 2.78 1.60 -1.56; Rh 0.00 -3.21 -1.56; Rh -1.37 0.79 -3.68; Rh 1.37 0.79 -3.68; Rh 0.00 -1.58 -3.68"}}, "clean_surface": {"work_function_eV": {"PBEsol": 5.21, "r²SCAN+rVV10": 5.06, "RPBE": 4.87}, "top_layer's_d_band_centre_from_the_Fermi_level_eV": {"PBEsol": {"Rh": -1.69}}, "largest_Hirshfeld_moment_of_an_atom_muB": {"PBEsol": 0.0, "r²SCAN+rVV10": 0.75, "RPBE": 0.0}}, "free_atom": {"moment_muB": {"PBEsol": 4.0, "r²SCAN+rVV10": 4.0, "RPBE": 3.7}, "note": "Each is that method's lowest state, while the real atom has 2 unpaired electrons (by ASE's table)."}, "notes_on_the_results": {"doubts": ["The clean slab is magnetic in r²SCAN+rVV10 (up to 0.75 μB on an atom), but not in PBEsol and RPBE. That magnetism may be an error of the functional, which its values then carry."]}, "run_times": ["r²SCAN+rVV10 relaxation of a bulk metal in the DFT code (1 atoms): 9 s on 8 vCPUs (AMD EPYC).", "r²SCAN+rVV10 relaxation of a clean slab (64 atoms): 1,009 s on 16 vCPUs (AMD EPYC).", "PBEsol relaxation of a bulk metal in the DFT code (1 atoms): 8 s on 8 vCPUs (AMD EPYC).", "PBEsol relaxation of a clean slab, 2 runs (64 atoms): 43 to 320 s each on 16 vCPUs (AMD EPYC).", "search for sites and paths on the learned potential PET-MAD-S v1.6.0 (65 atoms): 392 s on 8 vCPUs (AMD EPYC).", "PBEsol single points that steer the search in the DFT code, 2 runs (65 atoms): 13 to 15 s each on one H100.", "search for sites and paths on the learned potential PET-MAD-S v1.6.0, corrected to the DFT points so far, 2 runs (65 atoms): 140 to 166 s each on 8 vCPUs (AMD EPYC).", "PBEsol points that settle a minimum, and its search for lower states, in the DFT code, 2 runs (65 atoms): 28 to 41 s each on one H100.", "PBEsol points that settle a saddle, and its search for lower states, in the DFT code (65 atoms): 38 s on one H100.", "PBEsol single point of a clean slab, with the search for lower states, in the DFT code (64 atoms): 459 s on 16 vCPUs (Intel Xeon).", "PBEsol states of a free atom in the DFT code (1 atoms): 24 s on 8 vCPUs (AMD EPYC).", "PBEsol single points for the adatom's vibrations in the DFT code, 2 runs (65 atoms): 17 to 21 s each on one H100.", "r²SCAN+rVV10 single point of a clean slab, with the search for lower states, in the DFT code (64 atoms): 420 s on 16 vCPUs (Intel Xeon).", "r²SCAN+rVV10 states of a free atom in the DFT code (1 atoms): 146 s on 8 vCPUs (AMD EPYC).", "r²SCAN+rVV10 points that settle a minimum, and its search for lower states, in the DFT code, 2 runs (65 atoms): 42 to 48 s each on one H100.", "r²SCAN+rVV10 points that settle a saddle, and its search for lower states, in the DFT code (65 atoms): 45 s on one H100.", "RPBE relaxation of a bulk metal in the DFT code (1 atoms): 8 s on 8 vCPUs (AMD EPYC).", "RPBE relaxation of a clean slab, 2 runs (64 atoms): 197 to 664 s each on 16 vCPUs (AMD EPYC, Intel Xeon).", "RPBE single point of a clean slab, with the search for lower states, in the DFT code (64 atoms): 1,403 s on 16 vCPUs (Intel Xeon).", "RPBE states of a free atom in the DFT code (1 atoms): 65 s on 8 vCPUs (AMD EPYC).", "RPBE points that settle a minimum, and its search for lower states, in the DFT code, 2 runs (65 atoms): 30 to 45 s each on one H100.", "RPBE points that settle a saddle, and its search for lower states, in the DFT code (65 atoms): 38 s on one H100."]}